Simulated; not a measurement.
{"material": "rutile TiO₂ with 1 Zr for Ti in 8 formula units, stress-free", "wanted": "its energy against competing phases", "series": ["rutile TiO₂ with n times 1 Zr for Ti, in the lowest arrangement found, stress-free: the share changes", "rutile TiO₂ with n times 1 Zr for Ti, with its cations in a quasi-random order, stress-free: the share changes", "rutile TiO₂ with 1 M for Ti in 8 formula units, stress-free: M changes"], "method": "Plane-wave PAW DFT in VASP 6.6.1 (a patched build, r10 and r13), at 0 K and without spin, in a neutral periodic cell, Ti₇ZrO₁₆. It has a cutoff of 600 eV, mostly the GW potentials, a correction for Pulay stress, and 16 k-points, moved a quarter of a step off Γ. The learned potential PET-MAD searched for distortions from 34 shaken starts, and PBEsol relaxed its lowest minimum. Each functional relaxed the atoms and the lattice itself, and went on downhill wherever a vibration at Γ was unstable, alone or with a strain, whose stiffness was taken from the learned potential. So only distortions with this cell's period were tried. Each other phase has its own search and relaxations, in a cell and on a k-mesh of its own. The α-PbO₂-type and brookite cells had no test of their vibrations in DFT. HSE06's energies are for the r²SCAN+rVV10 structures, as PBEsol's on a fine k-mesh plus the hybrid's change from it on a coarse one.", "definitions": "A formula unit is that of the undoped host, TiO₂, with its share of any added or missing atoms. Energies have no zero-point or thermal part, and no surfaces. A cell's framework is the bonds of the cations on Ti's sites, up to 1.3 times each one's mean length. The cell counts as its phase while it keeps most of the ideal framework's bonds, gains few others, and keeps roughly its shape, so it may be tilted, distorted, or rebuilt around a dopant. Coordinations are Hoppe's effective ones.", "known_errors": ["Against measurements, where the first method is judged by marks that were set beforehand.", "The enthalpy from undoped rutile to anatase, brookite and α-PbO₂-type TiO₂, in r²SCAN+rVV10, PBEsol, the LDA and HSE06: 3 changes are off by 169%, 287%, 240% and 305% of their mean size (mark 50%); the sign is right in 0, 0, 0 and 0 of 3 (mark 100%). That misses.", "Every method here puts undoped anatase, brookite and α-PbO₂-type TiO₂ below rutile, though all three are measured to lie above it.", "In four cases, finer k-meshes moved these energies by up to 1.5 meV per formula unit (6% of that difference), and HSE06's by up to 4 meV (1% of that one).", "A doped cell is one arrangement, and not an average over them. So the arrangement, and the cell's shape, can decide the sign of a change, and of a trend with the share.", "The learned potential slightly favours polar forms. Of the first 135 cells that were searched again from another seed, two ended lower, by 1 and 4 meV per formula unit. "], "the anatase phase's energy over the rutile one's, in meV per formula unit": {"r²SCAN+rVV10": -6.5, "PBEsol": -65.7, "LDA": -39.4, "HSE06": -93.4, "methods_agree_on_the_sign": "yes"}, "the α-PbO₂-type phase's energy over the rutile one's, in meV per formula unit": {"r²SCAN+rVV10": -47.7, "PBEsol": -39.1, "LDA": -49.3, "HSE06": -25.0, "methods_agree_on_the_sign": "yes"}, "the brookite phase's energy over the rutile one's, in meV per formula unit": {"r²SCAN+rVV10": -25.3, "PBEsol": -48.9, "LDA": -41.3, "HSE06": -49.4, "methods_agree_on_the_sign": "yes"}, "changes": {"from": "rutile TiO₂, stress-free", "the anatase phase's energy over the rutile one's, in meV per formula unit": {"r²SCAN+rVV10": -2.2, "PBEsol": -2.9, "LDA": -4.8, "HSE06": -2.1, "methods_agree_on_the_sign": "yes"}, "the α-PbO₂-type phase's energy over the rutile one's, in meV per formula unit": {"r²SCAN+rVV10": -21.1, "PBEsol": -16.7, "LDA": -20.8, "HSE06": -18.8, "methods_agree_on_the_sign": "yes"}, "the brookite phase's energy over the rutile one's, in meV per formula unit": {"r²SCAN+rVV10": -9.6, "PBEsol": -7.6, "LDA": -9.9, "HSE06": -8.6, "methods_agree_on_the_sign": "yes"}}, "each_phase_in_r²SCAN+rVV10": {"rutile": {"space_group": "C2/m", "a_b_c_A": [4.626, 4.626, 2.992], "volume_per_formula_unit_A3": 32.01, "mean_bond_A_and_coordination": {"Ti": [1.953, 5.8], "Zr": [2.072, 6.0]}, "framework's_bonds": {"ideal": 48, "lost": 0, "new": 0}, "largest_shift_from_an_ideal_site_A": 0.15, "HSE06_gap_eV": 3.53}, "anatase": {"space_group": "P-42m", "a_b_c_A": [3.801, 3.801, 9.701], "volume_per_formula_unit_A3": 35.04, "mean_bond_A_and_coordination": {"Ti": [1.949, 5.9], "Zr": [2.06, 5.9]}, "framework's_bonds": {"ideal": 48, "lost": 0, "new": 0}, "largest_shift_from_an_ideal_site_A": 0.12, "HSE06_gap_eV": 3.68}, "α-PbO₂-type": {"space_group": "C2", "a_b_c_A": [4.603, 5.519, 4.92], "volume_per_formula_unit_A3": 31.25, "mean_bond_A_and_coordination": {"Ti": [1.942, 5.5], "Zr": [2.073, 5.7]}, "framework's_bonds": {"ideal": 48, "lost": 0, "new": 0}, "largest_shift_from_an_ideal_site_A": 0.19, "HSE06_gap_eV": 4.39}, "brookite": {"space_group": "P1", "a_b_c_A": [9.282, 5.483, 5.169], "volume_per_formula_unit_A3": 32.88, "mean_bond_A_and_coordination": {"Ti": [1.945, 5.7], "Zr": [2.072, 5.9]}, "framework's_bonds": {"ideal": 48, "lost": 0, "new": 0}, "largest_shift_from_an_ideal_site_A": 0.19, "HSE06_gap_eV": 4.01}}, "run_times": ["a search with the learned potential PET-MAD, 4 runs (24 atoms): 51 to 91 s each on 16 vCPUs (AMD EPYC, Intel Xeon).", "PBEsol relaxation in VASP, 8 runs (24 atoms): 58 to 293 s each on 16 vCPUs (AMD EPYC, Intel Xeon).", "PBEsol forces on displaced atoms in VASP, 9 runs (24 atoms): 784 to 2,038 s each on 16 vCPUs (AMD EPYC, Intel Xeon).", "r²SCAN+rVV10 relaxation in VASP, 4 runs (24 atoms): 266 to 1,041 s each on 16 vCPUs (AMD EPYC, Intel Xeon).", "PBEsol permittivity and Born charges by perturbation theory in VASP, 3 runs (24 atoms): 752 to 1,138 s each on 16 vCPUs (AMD EPYC).", "r²SCAN+rVV10 forces on displaced atoms in VASP, 6 runs (24 atoms): 425 to 947 s each on 16 vCPUs (AMD EPYC, Intel Xeon).", "LDA relaxation in VASP, 4 runs (24 atoms): 53 to 389 s each on 16 vCPUs (AMD EPYC, Intel Xeon).", "LDA forces on displaced atoms in VASP, 3 runs (24 atoms): 389 to 721 s each on 16 vCPUs (AMD EPYC).", "r²SCAN+rVV10 relaxation under constant forces in VASP, 3 runs (24 atoms): 621 to 1,398 s each on 16 vCPUs (AMD EPYC, Intel Xeon).", "r²SCAN+rVV10 levels on a fine mesh in VASP (24 atoms): 420 s on 16 vCPUs (AMD EPYC).", "PBEsol relaxation under constant forces in VASP, 2 runs (24 atoms): 322 to 1,297 s each on 16 vCPUs (AMD EPYC, Intel Xeon).", "PBEsol levels on a fine mesh in VASP, 5 runs (24 atoms): 187 to 350 s each on 16 vCPUs (AMD EPYC, Intel Xeon).", "LDA permittivity and Born charges by perturbation theory in VASP (24 atoms): 796 s on 16 vCPUs (Intel Xeon).", "LDA relaxation under constant forces in VASP (24 atoms): 594 s on 16 vCPUs (AMD EPYC).", "LDA levels on a fine mesh in VASP (24 atoms): 266 s on 16 vCPUs (AMD EPYC).", "HSE06 single point in VASP, 4 runs (24 atoms): 490 to 811 s each on 32 vCPUs (AMD EPYC, Intel Xeon).", "dielectric-dependent hybrid single point in VASP (24 atoms): 505 s on 32 vCPUs (AMD EPYC).", "r²SCAN+rVV10 permittivity and Born charges in finite fields in VASP (24 atoms): 1,394 s on 32 vCPUs (Intel Xeon)."]}